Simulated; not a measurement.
{"formula": "P3N5", "space_group": "C2/c", "property": "point defect", "of": {"defect": "C on N's site", "site": ["N", "8f", 0.1448, 0.3554, 0.9001]}, "method": {"name": "HSE06 supercell at one k-point, with the atoms held where r²SCAN left them after a search in PBEsol, and corrected for its size", "program": "VASP 6.6.1, with our DFT code for the band gap and the permittivities, and pydefect 0.10.1 for the correction", "known_error": "Only two deep acceptors' levels were checked, which were 0.06 and 0.13 eV deeper than measured."}, "notes": ["Charges from +1 to −1 were calculated, in a supercell of 80 atoms whose images lie 9.7 Å apart. There, at one mean-value k-point, away from Γ, VASP relaxed eight defect structures with PBEsol, and then, with r²SCAN, the best at each charge that the defect held. A relaxation stops, often at its first step in the second functional, once it is predicted to gain under 4 meV more in the first or 8 meV in the second, and that gain is counted. One that runs out of steps may have up to 50 meV left. The size correction (after Kumagai and Oba) uses a static permittivity of 7.7 to 8.7 by axis. Of three sites it is on the one that is lowest at a charge of −1, by 1.16 and 1.29 eV in PBEsol. Its other charges were started only there, and on another site its levels may differ. Of the five sites that N has, only three were calculated.", "Only the nearest neighbours are listed, so longer bonds may be left out.", "The remaining notes are on the crystal's structure and ground state.", "A measured crystal that otherwise matches it is reported with a distortion to a lower symmetry, which the calculated one lacks.", "The gap in r²SCAN is typically 20 to 30% too narrow, by our tests."], "caution": "Some of these results are doubtful; see the notes after them.", "structure": {"cell": {"a": 8.132, "b": 5.862, "c": 9.183, "beta": 115.73}, "sites": [["P", "4e", 0, 0.4825, 0.25], ["P", "8f", 0.134, 0.2041, 0.0551], ["N", "4a", 0, 0, 0], ["N", "8f", 0.1315, 0.3612, 0.1914], ["N", "8f", 0.1448, 0.3554, 0.9001]], "relaxed_in": "r²SCAN", "starting_structure": "a measured one from the Crystallography Open Database"}, "values": {"host_band_gap_eV": 5.06, "stable_charges": [0, -1], "transition_levels": [{"charges": "0/-1", "above_valence_band_eV": 1.49, "below_conduction_band_eV": 3.57}]}, "ground_state": {"method": "r²SCAN", "program": "our DFT code", "energy_above_hull_meV_per_atom": 0, "magnetic_order": "none"}, "notes_on_the_results": {"notes": ["VASP then ran HSE06 on three of the defect's structures and on the perfect cell, with the atoms held. Those are the states that were stable in r²SCAN or might become so, and the hybrid hasn't tested any other charge. The valence-band top is the perfect cell's highest level, moved by r²SCAN's step from its k-point to the true top, and the gap of 5.1 eV is HSE06's by our DFT code.", "As the Fermi level rises through the gap, the defect's charge goes from 0 to −1. (0/−1) lies 1.49 eV above the valence-band top and 3.57 eV below the conduction-band bottom. No positive state was found to be stable in the gap (though the crossing (+1/0) lies only 0.23 eV inside the valence band).", "Counting from the valence-band top, the study from r²SCAN's energies, in the same gap, has (+1/0) at 0.19 eV; (0/−1) at 1.62 eV.", "At a charge of −1, it has 3 P at 1.68 to 1.72 Å, where N had 3 P at 1.67 to 1.71 Å. At a charge of 0, with one unpaired electron and 59% of the atoms' spin on one C, it has 3 P at 1.74 to 1.77 Å, where N had 3 P at 1.67 to 1.71 Å.", "At a charge of +1, HSE06 leaves a force of 1.1 eV/Å, net of any in the perfect cell, on an atom of a localised state that misses being stable by 0.23 eV, so that state might gain up to some tenths of an eV by relaxing.", "HSE06 often makes so wide a gap too narrow, by a few tenths of an eV or, in the widest, by over 2 eV, so levels may lie further from one edge or both than is given, and one just inside the true gap may be missed.", "The remaining notes are on the crystal's structure and ground state.", "The crystal's relaxation began in space group Cc with 16 atoms in the primitive cell, and ended within 0.03 Å of the higher symmetry of space group C2/c."]}, "run_times": {"this_property": ["Our DFT code, r²SCAN single point (16 atoms, 50 k-points): 17 s on 4 vCPUs (Intel Xeon).", "Our DFT code, r²SCAN single point (16 atoms, 192 k-points): 9 s on 16 vCPUs (AMD EPYC).", "Our DFT code, HSE06 single point with band energies (16 atoms, 30 k-points, bands at 2 k-points): 54 s on 16 vCPUs (AMD EPYC).", "Our DFT code, r²SCAN single point with band energies (16 atoms, 120 k-points, bands at 4 k-points): 15 s on 4 vCPUs (AMD EPYC).", "Our DFT code, r²SCAN DFPT Γ-point phonons, permittivity and Born charges with their ground state (16 atoms, 50 k-points, further k-points of its own for the field's response): 37 s on 16 vCPUs (AMD EPYC).", "pydefect, finite-size charge corrections, 10 runs: 2 to 4 s each on 4 vCPUs (AMD EPYC), summing to 28 s.", "Its runs, timed or not, include those on the perfect crystal, and the semilocal search for the defect's structures."]}}